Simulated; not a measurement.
{"formula": "MgMnAsO6", "space_group": "P-31c", "property": "magnetocrystalline anisotropy and orbital moments", "method": {"name": "r²SCAN with spin–orbit coupling, by second variation with a local stand-in for r²SCAN's exchange–correlation kernel in the spins' response", "program": "dft", "known_error": "On 20 ferromagnetic metals in our tests, given their measured structures and orders, it had the measured easy direction for 15 and the anisotropy constant within a factor of two for 10, but another order can reverse its sign."}, "notes": ["The finest k-mesh has 2,560 points, with 105 empty bands and a smearing of 0.1 eV.", "The remaining notes are on the crystal's structure and ground state.", "r²SCAN+U can choose the wrong magnetic order, or give one to a crystal that really has none."], "caution": "The crystal's structure or ground state is in some doubt; see the notes after the results.", "values": {"anisotropy_constant_MJ_per_m3": null}, "structure": {"cell": {"a": 4.84, "c": 8.797}, "sites": [["Mg", "2b", 0, 0, 0], ["Mn", "2c", "1/3", "2/3", 0.25], ["As", "2d", "2/3", "1/3", 0.25], ["O", "12i", 0.0092, 0.3625, 0.6361]], "relaxed_in": "r²SCAN+U (U = 1.7 eV on Mn)", "starting_structure": "a calculated one from the Alexandria database"}, "ground_state": {"method": "r²SCAN+U", "program": "dft", "energy_above_hull_meV_per_atom": 100, "magnetic_order": "ferromagnetic"}, "notes_on_the_results": {"notes": ["None of the figures below is given as a value, since it is an oxide or a halide that comes out as a metal, which is often false and then spoils the anisotropy.", "Spin–orbit coupling is added to the collinear state by second variation. In r²SCAN the spin moments within atomic spheres are Mn 2.32, O −0.11 μB. This calculation leaves out the U, so its moments and gap differ from the ground state's. The net spin moment gives μ₀M = 0.26 T.", "The easy axis comes out as c. Spins at right angles to it, along [1 −1 0], cost 0.046 meV per magnetic atom more, so K = 0.082 MJ/m³, to within about 0.002 from the k-points and their smearing.", "Orbital moments within atomic spheres, in second variation, with the spins along c and then along [1 −1 0], and positive where parallel to the atom's spin: Mn −0.015 and −0.016 μB.", "The remaining notes are on the crystal's structure and ground state.", "The crystal comes out as a metal with its U, which suits insulators: a U favours moments, and an order of charges or orbitals that would open a gap can be missed."]}, "run_times": {"this_property": ["r²SCAN single point with force-theorem magnetic anisotropy, 2 runs (18 atoms, 320 k-points, spin-polarised): 39 s and 1.9 min (2,560-point k-mesh for the non-self-consistent bands) on 16 vCPUs (AMD EPYC).", "pymatgen, Ewald sums of magnetic dipoles: 1 s on 4 vCPUs (AMD EPYC).", "Together these used 41 vCPU-minutes."]}}